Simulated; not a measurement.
{"formula": "HoCuS2", "space_group": "Pnma", "property": "Pockels effect", "method": {"name": "the symmetry of the structure as r²SCAN relaxed it, within 0.03 Å", "program": "our DFT code", "known_error": "It is exact for that structure, but the relaxation can lose a weak distortion, and can't find one that the starting structure's symmetry forbids."}, "notes": ["The remaining notes are on the crystal's structure and ground state.", "Ho is calculated as trivalent, with its 4f electrons held in the core, so their moment and levels are left out. Its PAW file is pslibrary's, regenerated with an added f projector that was set by agreement with VASP.", "r²SCAN puts Cu's and Ag's filled d levels too high, so such a compound's gap is typically 0.6 to 1.1 eV too narrow, and can close."], "values": {"largest_r_pm_per_V": 0.0, "largest_n3r_pm_per_V": 0.0, "largest_n3r_over_the_permittivity_along_the_field_pm_per_V": 0.0}, "structure": {"cell": {"a": 13.345, "b": 3.925, "c": 6.225}, "sites": [["Ho", "4c", 0.1341, 0.25, 0.0007], ["Cu", "4c", 0.4562, 0.25, 0.1228], ["S", "4c", 0.2964, 0.25, 0.258], ["S", "4c", 0.4605, 0.25, 0.7453]], "relaxed_in": "r²SCAN", "starting_structure": "a calculated one from the Materials Project"}, "ground_state": {"method": "r²SCAN", "program": "our DFT code", "energy_above_hull_meV_per_atom": 0, "magnetic_order_without_4f_moments": "none"}, "notes_on_the_results": {"notes": ["It is zero, since the crystal has an inversion centre.", "The remaining notes are on the crystal's structure and ground state.", "The crystal's relaxation began in space group P2_12_12_1 with 16 atoms in the primitive cell, and ended within 0.03 Å of the higher symmetry of space group Pnma."]}}